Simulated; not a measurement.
{"material": "amorphous SiO₂/largely crystalline HfO₂ with an oxide layer of 75% Ti and 25% Te", "family": "dipole layers between amorphous silica and largely crystalline hafnia", "design": {"dopant": "Ti", "codopant": "Te", "share": 25}, "added_cations_1e14_per_cm2": {"Te": 1.81, "Ti": 5.44}, "method": "Learned potentials made this structure. NEP89 quenched the two films, and PET-MAD relaxed them, and then, with every mass set to 25 u, melted the middle of the stack at 5000 K, held it at 3200 K for 4.5 ps, cooled it to 1400 K in 9 ps and then to 100 K, and relaxed it. r²SCAN at 500 eV (PAW, Γ point, dipole correction) then relaxed it for up to 12 steps, towards 0.12 eV/Å. Atoms tagged 0 stayed where the potentials put them, and those tagged 2 moved as one body. The undoped stacks' and crystalline oxides' values were calculated beforehand in the DFT code, with the same PAW files. A threshold shift is the vacuum step of a blank, which is the same stack with a layer of HfO₂, less this stack's.", "check_against_measurements": "This method missed its check: for six elements, differences between mean shifts were 0.32 V off, where 0.25 was allowed and predicting no change gives 0.44. That supports a large change's direction, and not its size. The other quantities are unchecked. No measured shift was compared for Te. Measured with Ti alone, in other stacks: about +0.25 V for 1 nm of its oxide (Maeng et al., Applied Physics Letters 96, 082905, 2010).", "limits": "There is no silicon channel, gate metal or fixed charge, and the layer was put at the interface by hand. The potentials have no explicit long-range electrostatics. PET-MAD's energies favour large dipoles more than r²SCAN's do, so it probably exaggerates differences between layers. The slab's free faces can set its gap. The melt's height is fixed by an assumed volume for each oxide, which the added thickness mostly repeats.", "note": "This is one small glass. Its step scatters from glass to glass by 0.6 to 1.2 V, depending on the layer, so only the mean of many is a prediction. A state's shares are as the DFT code divides it among the atoms, and another division would give other shares.", "zero_of_the_shifts": "The blank only adds HfO₂ to HfO₂, which should shift nothing, yet its vacuum step lies 0.26 ± 0.05 V from that of the stack with no layer, for an unknown cause. So the zero of these shifts is unsure by about that much, and those from the blank were mostly more negative than the measured ones.", "threshold_shift_of_all_cells_V": {"mean": -0.373, "standard_error": 0.063, "cells": 126, "mean_from_the_stack_with_no_layer": -0.104}, "r2SCAN": {"vacuum_step_hafnia_less_silica_eV": -1.22, "slab_gap_eV": 2.926, "highest_filled_state_shares": {"O": 0.95, "Si": 0.0, "Hf": 0.05, "Ti": 0.0, "Te": 0.0}, "lowest_empty_state_shares": {"O": 0.19, "Si": 0.01, "Hf": 0.0, "Ti": 0.8, "Te": 0.0}, "threshold_shift_V": -0.241, "largest_force_left_eV_per_angstrom": 0.093, "dopants": {"Te": {"effective_coordination_number": 3.35, "oxygen_bond_angstrom": 1.939, "share_of_its_oxygens_on_Si": 0.0, "share_of_its_oxygens_on_Hf": 0.86}, "Ti": {"effective_coordination_number": 4.07, "oxygen_bond_angstrom": 1.853, "share_of_its_oxygens_on_Si": 0.35, "share_of_its_oxygens_on_Hf": 0.57}}, "Si_O_Si_bridges": 43, "oxygens_on_one_Si": 10, "O_O_bonds": 0}, "structure_from_the_learned_potentials": {"cell_angstrom": [10.5, 10.5, 29.0], "elements": "O Si O O O O O O O O O O O Si Si Si O O Si Si O O O O Si Si O Si Si O Si O Si O O O O Si O Si Si O O O Si O O O O O Si O O O O O O O Si O Si O Si O O Si Si Si Si O O O Hf O O Hf Hf O O O O O O O O O O O O Hf O O O Hf O Hf O O O O O O Hf O Hf O O Hf Hf Hf O O Hf O O O Hf Hf O O O O Hf O Hf Hf O Hf O Hf O Hf O O Hf Hf O O O Hf O O O Hf Ti O Te O O Ti Ti Ti O O O O Ti O O O O O Te O O O O Ti", "tags": "011001110001000011001101111100011001001110000010100101100001111000110011111211222221112122211112112122211122112122221122112121221122211222111212111111111111111111111111", "positions_angstrom": [[9.02, 7.674, 5.915], [6.186, 10.308, 11.578], [5.028, 4.15, 11.727], [6.569, 7.898, 8.525], [5.704, 0.952, 7.567], [0.138, 9.209, 11.675], [7.492, 0.081, 12.498], [2.73, 1.609, 9.707], [7.184, 9.766, 5.978], [5.627, 4.313, 5.349], [6.888, 3.154, 7.234], [0.569, 2.419, 10.78], [9.786, 10.264, 5.875], [10.114, 6.482, 6.254], [3.222, 9.884, 6.196], [6.782, 3.162, 5.606], [9.472, 2.246, 13.959], [4.742, 3.388, 15.901], [4.653, 4.762, 6.615], [9.652, 3.538, 5.89], [5.454, 6.187, 10.102], [0.521, 7.122, 10.13], [3.261, 10.345, 7.748], [5.808, 2.815, 9.596], [5.554, 5.712, 11.613], [1.724, 6.24, 9.529], [2.793, 5.985, 10.746], [9.967, 7.831, 11.123], [9.175, 4.836, 8.512], [6.327, 1.685, 5.115], [5.993, 0.391, 6.043], [4.493, 6.595, 12.545], [1.685, 9.601, 11.441], [0.166, 2.249, 5.748], [3.303, 5.57, 6.191], [9.8, 6.882, 12.406], [5.41, 5.811, 7.581], [2.508, 6.942, 6.608], [2.665, 8.506, 12.106], [5.821, 2.744, 11.206], [7.681, 8.861, 9.239], [2.224, 7.022, 8.2], [3.272, 8.268, 6.115], [9.987, 6.098, 7.846], [8.67, 9.215, 6.406], [1.891, 0.118, 5.574], [8.576, 8.101, 10.362], [4.352, 3.371, 7.452], [5.216, 9.131, 12.196], [10.084, 5.055, 5.443], [0.534, 0.724, 6.278], [9.401, 4.32, 10.03], [1.067, 7.062, 5.896], [1.904, 9.674, 9.844], [7.289, 2.846, 11.867], [8.748, 9.251, 8.027], [8.274, 3.358, 5.034], [9.363, 3.619, 7.473], [5.638, 2.512, 8.04], [2.763, 3.117, 12.009], [4.062, 8.195, 12.866], [7.097, 5.853, 12.01], [0.366, 3.997, 10.551], [4.597, 10.316, 5.475], [0.81, 0.624, 7.907], [6.348, 6.304, 8.781], [2.076, 1.926, 11.183], [7.407, 5.92, 13.6], [2.168, 0.381, 8.797], [7.698, 5.417, 8.776], [1.995, 0.569, 12.061], [1.279, 4.66, 9.344], [5.421, 5.36, 16.13], [0.474, 8.474, 20.354], [5.468, 4.443, 18.099], [2.264, 0.849, 23.533], [4.582, 9.23, 16.334], [3.288, 8.96, 20.003], [4.013, 7.248, 23.965], [4.013, 10.054, 23.906], [7.512, 10.056, 23.913], [7.515, 1.998, 23.964], [4.013, 4.805, 23.911], [6.102, 6.993, 19.198], [7.918, 9.013, 20.171], [0.946, 6.003, 19.711], [9.253, 4.852, 21.957], [3.008, 8.265, 17.096], [9.262, 7.573, 22.15], [9.262, 0.851, 23.536], [5.762, 10.1, 21.952], [7.515, 7.521, 13.916], [9.522, 4.278, 18.077], [7.463, 8.127, 18.47], [3.479, 5.72, 16.161], [2.264, 6.099, 23.538], [0.292, 1.225, 16.269], [8.529, 7.857, 16.55], [9.252, 10.1, 21.952], [8.425, 10.27, 15.45], [7.511, 4.807, 23.919], [5.762, 4.851, 21.956], [5.764, 0.85, 23.537], [4.069, 3.718, 20.396], [5.341, 5.335, 19.892], [2.782, 3.178, 18.143], [4.013, 1.996, 23.963], [0.514, 3.436, 22.438], [9.579, 6.018, 16.752], [1.992, 7.616, 18.966], [2.261, 4.847, 21.955], [0.476, 3.632, 20.349], [4.015, 8.685, 22.435], [2.264, 2.321, 22.146], [5.764, 7.572, 22.152], [2.261, 10.096, 21.95], [7.492, 3.684, 17.992], [9.788, 9.943, 19.896], [0.511, 10.055, 23.903], [0.514, 7.248, 23.963], [6.206, 2.049, 17.925], [8.988, 6.719, 18.719], [0.514, 8.684, 22.434], [6.414, 9.581, 17.39], [7.513, 3.441, 22.44], [9.613, 5.154, 19.89], [7.515, 7.249, 23.966], [4.014, 3.436, 22.437], [3.452, 6.119, 19.427], [6.697, 0.935, 16.261], [0.515, 1.996, 23.962], [9.262, 6.102, 23.541], [5.766, 2.323, 22.152], [6.673, 1.91, 14.51], [2.204, 6.997, 15.623], [5.764, 6.1, 23.541], [9.264, 2.324, 22.15], [0.512, 4.806, 23.909], [5.811, 7.473, 16.145], [2.274, 4.373, 19.708], [7.524, 5.22, 16.706], [2.263, 7.57, 22.148], [9.079, 10.137, 18.005], [7.513, 8.69, 22.438], [7.212, 8.52, 15.341], [4.418, 0.737, 16.688], [2.358, 0.206, 19.861], [6.775, 9.946, 10.08], [1.307, 9.796, 18.479], [9.848, 2.737, 15.635], [7.842, 1.736, 13.227], [4.363, 2.594, 17.386], [5.294, 1.216, 11.536], [0.038, 4.414, 15.604], [8.75, 5.151, 14.038], [7.515, 4.26, 19.97], [10.469, 5.744, 13.627], [0.748, 4.72, 11.974], [6.122, 5.268, 14.301], [0.603, 0.863, 20.381], [8.309, 2.35, 16.59], [2.07, 5.784, 13.754], [10.082, 9.973, 16.403], [0.148, 6.954, 14.976], [5.955, 9.849, 14.927], [0.944, 6.837, 17.297], [3.661, 8.317, 14.475], [2.698, 4.965, 12.25]]}, "structure_after_r2SCAN": {"cell_angstrom": [10.5, 10.5, 29.0], "elements": "O Si O O O O O O O O O O O Si Si Si O O Si Si O O O O Si Si O Si Si O Si O Si O O O O Si O Si Si O O O Si O O O O O Si O O O O O O O Si O Si O Si O O Si Si Si Si O O O Hf O O Hf Hf O O O O O O O O O O O O Hf O O O Hf O Hf O O O O O O Hf O Hf O O Hf Hf Hf O O Hf O O O Hf Hf O O O O Hf O Hf Hf O Hf O Hf O Hf O O Hf Hf O O O Hf O O O Hf Ti O Te O O Ti Ti Ti O O O O Ti O O O O O Te O O O O Ti", "tags": "011001110001000011001101111100011001001110000010100101100001111000110011111211222221112122211112112122211122112122221122112121221122211222111212111111111111111111111111", "positions_angstrom": [[9.02, 7.674, 5.915], [6.332, 10.33, 11.573], [5.141, 4.17, 11.752], [6.569, 7.898, 8.525], [5.704, 0.952, 7.567], [0.254, 9.179, 11.71], [7.686, 0.102, 12.418], [2.755, 1.606, 9.685], [7.184, 9.766, 5.978], [5.627, 4.313, 5.349], [6.888, 3.154, 7.234], [0.631, 2.428, 10.789], [9.786, 10.264, 5.875], [10.114, 6.482, 6.254], [3.222, 9.884, 6.196], [6.782, 3.162, 5.606], [9.8, 2.054, 13.814], [5.248, 3.21, 15.969], [4.653, 4.762, 6.615], [9.652, 3.538, 5.89], [5.522, 6.18, 10.131], [0.582, 7.097, 10.13], [3.261, 10.345, 7.748], [5.828, 2.816, 9.601], [5.718, 5.72, 11.635], [1.803, 6.237, 9.542], [2.918, 6.025, 10.718], [10.06, 7.815, 11.147], [9.175, 4.836, 8.512], [6.327, 1.685, 5.115], [5.993, 0.391, 6.043], [4.692, 6.619, 12.559], [1.796, 9.586, 11.461], [0.166, 2.249, 5.748], [3.303, 5.57, 6.191], [10.005, 6.867, 12.441], [5.41, 5.811, 7.581], [2.508, 6.942, 6.608], [2.833, 8.544, 12.146], [5.922, 2.751, 11.214], [7.724, 8.829, 9.249], [2.224, 7.022, 8.2], [3.272, 8.268, 6.115], [9.987, 6.098, 7.846], [8.67, 9.215, 6.406], [1.891, 0.118, 5.574], [8.658, 8.096, 10.379], [4.352, 3.371, 7.452], [5.399, 9.154, 12.229], [10.084, 5.055, 5.443], [0.534, 0.724, 6.278], [9.486, 4.346, 10.023], [1.067, 7.062, 5.896], [1.956, 9.671, 9.855], [7.398, 2.872, 11.852], [8.748, 9.251, 8.027], [8.274, 3.358, 5.034], [9.363, 3.619, 7.473], [5.638, 2.512, 8.04], [2.906, 3.069, 11.966], [4.252, 8.206, 12.87], [7.273, 5.841, 11.961], [0.46, 4.004, 10.519], [4.597, 10.316, 5.475], [0.81, 0.624, 7.907], [6.348, 6.304, 8.781], [2.137, 1.914, 11.175], [7.742, 5.714, 13.514], [2.168, 0.381, 8.797], [7.698, 5.417, 8.776], [2.071, 0.568, 12.064], [1.381, 4.654, 9.324], [5.9, 5.173, 16.14], [1.158, 8.308, 20.389], [6.09, 4.29, 18.11], [2.982, 0.693, 23.575], [5.077, 9.062, 16.345], [3.942, 8.781, 20.005], [4.731, 7.092, 24.007], [4.731, 9.898, 23.947], [8.23, 9.9, 23.955], [8.233, 1.842, 24.006], [4.732, 4.649, 23.952], [6.737, 6.85, 19.268], [8.618, 8.885, 20.227], [1.588, 5.832, 19.711], [9.972, 4.696, 21.999], [3.539, 8.046, 17.105], [9.981, 7.417, 22.191], [9.981, 0.695, 23.577], [6.48, 9.944, 21.994], [7.947, 7.259, 14.003], [10.109, 4.124, 18.093], [8.08, 8.003, 18.557], [3.966, 5.563, 16.007], [2.982, 5.943, 23.58], [0.802, 1.036, 16.086], [9.029, 7.683, 16.626], [9.971, 9.944, 21.993], [8.937, 10.055, 15.484], [8.23, 4.651, 23.961], [6.481, 4.695, 21.998], [6.483, 0.694, 23.579], [4.765, 3.568, 20.438], [6.033, 5.152, 19.928], [3.409, 3.005, 18.227], [4.732, 1.84, 24.005], [1.232, 3.28, 22.479], [10.095, 5.861, 16.797], [2.631, 7.439, 18.975], [2.979, 4.691, 21.997], [1.155, 3.477, 20.386], [4.734, 8.529, 22.476], [2.982, 2.165, 22.188], [6.482, 7.416, 22.194], [2.979, 9.94, 21.992], [8.098, 3.521, 17.971], [10.497, 9.791, 19.915], [1.23, 9.899, 23.945], [1.233, 7.092, 24.005], [6.821, 1.87, 17.952], [9.577, 6.556, 18.788], [1.232, 8.528, 22.475], [6.962, 9.368, 17.405], [8.232, 3.285, 22.482], [10.262, 4.968, 19.909], [8.233, 7.093, 24.008], [4.732, 3.28, 22.479], [4.114, 5.954, 19.417], [7.251, 0.731, 16.289], [1.234, 1.84, 24.004], [9.98, 5.946, 23.582], [6.484, 2.167, 22.193], [7.079, 1.748, 14.563], [2.636, 6.833, 15.612], [6.483, 5.944, 23.583], [9.982, 2.168, 22.191], [1.231, 4.65, 23.95], [6.245, 7.284, 16.157], [2.951, 4.228, 19.773], [8.083, 5.035, 16.655], [2.982, 7.414, 22.19], [9.73, 10.007, 18.023], [8.231, 8.534, 22.479], [7.692, 8.295, 15.408], [4.99, 0.556, 16.76], [3.038, 0.025, 19.889], [6.847, 9.946, 10.063], [1.948, 9.66, 18.517], [10.303, 2.536, 15.461], [8.092, 1.735, 13.148], [4.961, 2.401, 17.459], [5.422, 1.223, 11.567], [0.368, 4.259, 15.482], [9.08, 4.844, 13.734], [8.143, 4.101, 19.97], [10.74, 5.659, 13.584], [0.937, 4.714, 11.918], [6.494, 5.062, 14.275], [1.31, 0.691, 20.469], [8.865, 2.172, 16.549], [2.354, 5.691, 13.706], [10.617, 9.806, 16.362], [0.502, 6.785, 15.008], [6.474, 9.647, 14.959], [1.481, 6.656, 17.304], [3.96, 8.285, 14.494], [2.902, 4.921, 12.172]]}, "run_times": ["melt and quench of 2 cells with the learned potential PET-MAD, 64 runs (168 atoms): 2,744 to 5,994 s each on 4 vCPUs (AMD EPYC, Intel Xeon).", "r²SCAN relaxation, 128 runs (168 atoms): 97 to 1,153 s each on 16 vCPUs (AMD EPYC, Intel Xeon).", "HSE06 single point, 4 runs (168 atoms): 422 to 689 s each on 16 vCPUs (AMD EPYC, Intel Xeon)."]}